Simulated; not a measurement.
{"formula": "MoCuAl2", "space_group": "P4/mmm", "property": "magnetic ground state among collinear orders", "method": {"name": "r²SCAN", "program": "dft", "known_error": "On metals with no moment on V to Ni or in an f shell in our tests, it told rightly whether a magnet has a net moment or is an antiferromagnet in 4 of 7, gave moments to 7 of 18 that have no magnetic order, and made weak magnets' moments several times too large. Its competing phases and elements may have used any of our builds. Put on one zero, their energies agreed within 0.13 meV per atom in nine of ten, but about one magnetic run in fifty ended in another state."}, "notes": ["The moments are spins alone, and a site's is that within a sphere whose radius is about 0.4 of its atom's shortest bond.", "r²SCAN can give a metal moments that are too large, or that the real one lacks, and can choose the wrong order."], "caution": "Some of these results are doubtful; see the notes after them.", "values": {"magnetic_order": "antiferromagnetic", "kind_of_order_is_decided_in_this_method": true, "net_moment_μB_per_formula_unit": 0.0, "site_moments_μB": {"Mo": [0.5, -0.5]}, "list_of_orders": [{"order": "the ground state's order (spins opposed in half of the Mo–Mo pairs at 3.50 Å and none at 4.00 Å)", "energy_meV_per_magnetic_atom": -5.3}, {"order": "spins opposed in all of the Mo–Mo pairs at 3.50 Å and none at 4.00 Å", "energy_meV_per_magnetic_atom": -3.3}, {"order": "parallel spins", "energy_meV_per_magnetic_atom": 0}, {"order": "spins opposed in half of the Mo–Mo pairs at 3.50 Å and 1/4 at 4.00 Å", "energy_meV_per_magnetic_atom": 15.9}]}, "structure": {"cell": {"a": 4.002, "c": 3.486}, "sites": [["Mo", "1a", 0, 0, 0], ["Cu", "1c", 0.5, 0.5, 0], ["Al", "2e", 0, 0.5, 0.5]], "relaxed_in": "r²SCAN", "starting_structure": "a calculated one from the Alexandria database"}, "ground_state": {"method": "r²SCAN", "program": "dft", "energy_above_hull_meV_per_atom": 54}, "notes_on_the_results": {"notes": ["By their coarse meshes of k-points, the list's energies can be several meV off.", "Spins are opposed in half of the Mo–Mo pairs at 3.49 Å and in none at 4.00 Å. The spins form (001) layers 3.5 Å apart, two up and two down.", "This is the lowest state found from 11 collinear starts. The list's distances and energies, per Mo, are from rougher runs with fewer k-points, on the structure relaxed from parallel spins. With the two compared states relaxed and with the full k-points, this state lies 4.7 meV per Mo below parallel spins. The list leaves out further states, from +25 up."]}}